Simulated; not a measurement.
{"formula": "Pd2MnGe", "space_group": "Fm-3m", "property": "magnetic ground state among collinear orders", "method": {"name": "r²SCAN", "program": "dft", "known_error": "On metals of V to Ni other than oxides and halides in our tests, it told rightly whether a magnet has a net moment or is an antiferromagnet in 82 of 96, made strong magnets' net moments 14% too large on average, and gave moments to 13 of 22 that have no magnetic order."}, "notes": ["The moments are spins alone, and a site's is that within a sphere whose radius is about 0.4 of its atom's shortest bond.", "Moments that are too large can reverse the polarisation's sign, as they do in iron.", "In our tests r²SCAN made most magnetic metals' net moments too large, a few by over half. A weak moment can be several times too large, and even a large one may not be real."], "caution": "Some of these results are doubtful; see the notes after them.", "structure": {"cell": {"a": 6.187}, "sites": [["Pd", "8c", 0.25, 0.25, 0.25], ["Mn", "4a", 0, 0, 0], ["Ge", "4b", 0.5, 0.5, 0.5]], "relaxed_in": "r²SCAN", "starting_structure": "a calculated one from the Materials Project"}, "values": {"magnetic_order": "ferromagnetic", "kind_of_order_is_decided_in_this_method": true, "net_moment_μB_per_formula_unit": 4.34, "magnetisation_T": 0.85, "site_moments_μB": {"Pd": 0.09, "Mn": 4.11, "Ge": -0.05}, "spin_polarisation_at_fermi_level_percent": -6, "list_of_orders": [{"order": "parallel spins", "energy_meV_per_magnetic_atom": 0}, {"order": "spins opposed in 2/3 of the Mn–Mn pairs at 4.37 Å and 1/3 at 6.19 Å", "energy_meV_per_magnetic_atom": 16.3}, {"order": "spins opposed in half of the Mn–Mn pairs at 4.37 Å and all at 6.19 Å", "energy_meV_per_magnetic_atom": 25}, {"order": "spins opposed in 1/4 of the Mn–Mn pairs at 4.37 Å and half at 6.19 Å", "energy_meV_per_magnetic_atom": 28}]}, "measured": ["Measured: saturation moment per atom 0.8 μB (L2_1, additional phase present).", "Measured: saturation moment per atom 0.8 μB."], "ground_state": {"method": "r²SCAN", "program": "dft", "energy_above_hull_meV_per_atom": 63}, "notes_on_the_results": {"notes": ["By their coarse meshes of k-points, the list's energies can be several meV off.", "The polarisation is averaged over about 0.1 eV, and is negative since it favours the minority spin.", "This is the lowest state found from five collinear starts. The list's distances and energies, per Mn, are from rougher runs with fewer k-points, on the structure relaxed from parallel spins. With the two compared states relaxed and with the full k-points, the best other state of short period lies 32 meV per Mn higher. An order that turns over less often, as with two layers up and two down, lies closer to parallel spins, at +18.6 meV per Mn with the full k-points, but isn't counted as the best other state. The list leaves out further states, from +58 up."]}}